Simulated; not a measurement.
{"formula": "Ba3IrIn2", "space_group": "C2/c", "property": "Mössbauer parameters", "of": {"nucleus": "193Ir"}, "method": {"name": "r²SCAN", "program": "dft", "known_error": "These runs use's own PAW data, which differ from the ground state's."}, "notes": ["Spin–orbit coupling is left out, which can move the gradients at and beside Ir and In. In our tests it moved some heavy elements' by next to nothing, and Bi's in Bi₂Se₃ by over half."], "structure": {"cell": {"a": 11.602, "b": 10.997, "c": 7.418, "beta": 107.29}, "sites": [["Ba", "4e", 0, 0.0627, 0.25], ["Ba", "8f", 0.1501, 0.3817, 0.0431], ["Ir", "4e", 0, 0.7901, 0.25], ["In", "8f", 0.1589, 0.2851, 0.5773]], "relaxed_in": "r²SCAN", "starting_structure": "a calculated one from the Alexandria database"}, "values": {"sites": {"Ir": {"isomer_shift_mm_per_s": 1.2, "quadrupole_splitting_mm_per_s": -6.67, "Vzz_1e21_V_per_m2": -43.2, "asymmetry": 0.1, "Vzz_axis": "at 18° to its shortest bond (to In)"}}}, "ground_state": {"method": "r²SCAN", "program": "dft", "energy_above_hull_meV_per_atom": 89, "magnetic_order": "none"}, "notes_on_the_results": {"notes": ["The parameters are for atoms at rest. Velocities are for the γ ray of 73 keV. The splitting has the sign of eQVzz, for the ground level's tabulated quadrupole moment Q of +751 mb (Stone, IAEA, INDC(NDS)-0833, 2021).", "By Löwdin's projections in the DFT code, Ir's d orbitals hold 8.25 electrons, and dxy + dx²−y² − (dxz + dyz)/2 − dz² is +0.15, with z along the axis of Vzz. These counts move charge from anions to cations, so they compare only between sites with like neighbours, and to about 0.03 electron. A positive imbalance makes Vzz more positive, but uneven p orbitals, which aren't counted, often outweigh it.", "The isomer shift is against Ir metal, from the density at the nucleus by a straight line that is fitted to the measured shifts of 7 sites. So few sites make the known error itself unsure, and five of them are complex ions, which we calculated in salts of our own choice."]}, "run_times": {"this_property": ["r²SCAN single point with electric field gradients (12 atoms, 384 k-points): 2.0 min on 4 vCPUs (Intel Xeon).", "r²SCAN single point with electric field gradients on a coarser k-mesh as a check (12 atoms, 245 k-points): 2.3 min on 4 vCPUs (Intel Xeon).", "r²SCAN single point (12 atoms, 245 k-points): 36 s on 16 vCPUs (Intel Xeon).", "Together these used 27 vCPU-minutes."]}}